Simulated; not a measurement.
{"formula": "C10H16Cl2Si2", "space_group": "P2_1/c", "property": "relaxed structure and formation energy", "method": {"name": "r²SCAN+rVV10", "program": "dft", "known_error": "On molecular and organic crystals with hydrogen in our tests, none with a Hubbard U, it put 14 formation energies 0.1 eV per atom below their measured enthalpies, and made volumes 5% too small, on average. Its competing phases and elements may have used any of our builds. Put on one zero, their energies agreed within 0.13 meV per atom in nine of ten, but about one magnetic run in fifty ended in another state."}, "notes": ["The hull is built from a list of measured and predicted phases of these elements, in the same method. Most of those were relaxed by a learned potential and then loosely by DFT, which in a few left the potential's cell as it was.", "The formation energy leaves out zero-point energy, which matters with so much hydrogen.", "The cohesive energy is relative to free atoms, and not to free molecules.", "An organic compound can lie far above the hull and still keep, since its bonds change only over high barriers.", "The groups are judged by their atoms' distances, and leave out bonds to metals.", "A label such as C1 counts that element's sites, in the structure's order.", "Our list of phases has no other structure of this formula, so none was compared.", "In a crystal of molecules, the gap in r²SCAN+rVV10 was typically 35 to 45% narrower than by G₀W₀ in our tests."], "values": {"formation_energy_eV_per_atom": -0.261, "energy_above_hull_meV_per_atom": 70, "cohesive_energy_eV_per_atom": 4.49, "band_gap_eV": 4.54, "gap_is_direct": false, "least_direct_gap_eV": 4.55, "density_g_per_cm3": 1.33, "volume_Å3_per_atom": 10.95, "magnetic_order": "none", "covalent_groups_of_non_metals_per_formula_unit": {"C10H16Cl2Si2": 1}, "dimensions_of_bonding": 0, "is_polar": false, "nearest_neighbours_Å": {"C–H": 1.09, "C–C": 1.39, "Si–C": 1.85, "Si–Cl": 2.1}, "neighbours": {"Si": "3 C (2 at 1.85 and 1 at 1.87 Å) and 1 Cl at 2.10 Å [SiC₃Cl tetrahedron, angles 106 to 112°]", "C1": "2 C at 1.40 Å (118° apart) and 1 Si at 1.87 Å", "C2 and C5": "3 H at 1.09 Å and 1 Si at 1.85 Å", "C3 and C4": "1 H at 1.09 Å and 2 C at 1.39 to 1.40 Å (C–C–C 121°)", "H1, H2, H3, H4, H5, H6, H7 and H8": "1 C at 1.09 Å", "Cl": "1 Si at 2.10 Å"}, "lowest_mixture_of_other_formulas": [{"formula": "CH4", "space_group": "I-43m", "share_of_atoms": 0.583, "formation_energy_eV_per_atom": -0.258, "structure_is_from": "the Materials Project"}, {"formula": "SiCH2Cl2", "space_group": "P-1", "share_of_atoms": 0.2, "formation_energy_eV_per_atom": -0.797}, {"formula": "C", "share_of_atoms": 0.15}, {"formula": "SiC", "space_group": "P6_3mc", "share_of_atoms": 0.067, "formation_energy_eV_per_atom": -0.324, "structure_is_from": "the Materials Project"}], "energy_above_that_mixture_meV_per_atom": 70}, "structure": {"cell": {"a": 6.351, "b": 10.115, "c": 11.491, "beta": 117.14}, "sites": [["Si", "4e", 0.1023, 0.2176, 0.2316], ["C", "4e", 0.0415, 0.0949, 0.0988], ["C", "4e", 0.1642, 0.7542, 0.248], ["C", "4e", 0.1852, 0.5436, 0.4774], ["C", "4e", 0.2257, 0.0494, 0.0743], ["C", "4e", 0.3543, 0.1637, 0.3869], ["H", "4e", 0.1216, 0.6749, 0.6688], ["H", "4e", 0.2249, 0.6633, 0.2214], ["H", "4e", 0.3085, 0.7047, 0.8361], ["H", "4e", 0.3324, 0.5771, 0.4615], ["H", "4e", 0.3123, 0.0684, 0.4163], ["H", "4e", 0.4042, 0.086, 0.1329], ["H", "4e", 0.3819, 0.235, 0.4639], ["H", "4e", 0.5186, 0.1537, 0.3791], ["Cl", "4e", 0.2029, 0.1079, 0.6718]], "relaxed_in": "r²SCAN+rVV10", "before_relaxation": {"source": "a measured one from the Crystallography Open Database", "space_group": "P2_1/c", "cell": {"a": 6.455, "b": 10.248, "c": 11.597, "beta": 116.86}, "sites": [["Si", "4e", 0.104, 0.2126, 0.2323], ["C", "4e", 0.0426, 0.0926, 0.0995], ["C", "4e", 0.1556, 0.7481, 0.2449], ["C", "4e", 0.1809, 0.5431, 0.4765], ["C", "4e", 0.2223, 0.0474, 0.074], ["C", "4e", 0.3531, 0.1589, 0.384], ["H", "4e", 0.1159, 0.6878, 0.6754], ["H", "4e", 0.2102, 0.6676, 0.222], ["H", "4e", 0.2784, 0.7166, 0.8253], ["H", "4e", 0.3061, 0.5719, 0.4611], ["H", "4e", 0.317, 0.0746, 0.4106], ["H", "4e", 0.3755, 0.0791, 0.1242], ["H", "4e", 0.383, 0.2237, 0.4519], ["H", "4e", 0.491, 0.1499, 0.3699], ["Cl", "4e", 0.2016, 0.1154, 0.6743]]}}, "measured": ["Measured at 100 K: a = 6.455 Å, b = 10.248 Å, c = 11.597 Å and β = 116.86° (Reuter et al., Dalton transactions, 2017; COD 7042371). The relaxed volume is 4.0% smaller. In the measured cell, the relaxed fractional coordinates put every atom but H within 0.09 Å of its measured place, and every H within 0.22 Å. A measured place of H is often rough, above all where it was found with X-rays, which hardly see H and put it too near the atom that it is bonded to."], "notes_on_the_results": {"notes": ["DFT reaches this structure both by itself and after a learned potential has taken the relaxation's first steps. No distortion of lower symmetry was looked for, except any that an order of spins or orbitals brings, so the crystal may be unstable against one.", "The strongest bonds, judged by their lengths, form separate Si₂C₁₀H₁₆Cl₂ groups, and the shortest contact between those is H–H at 2.26 Å. Between atoms other than H it is C–C at 3.71 Å.", "The formation energy is relative to diamond Si, graphite, H₂ molecules and Cl₂ molecules.", "No moments survive from a start with parallel spins.", "The band gap is indirect, from Γ to the zone-boundary point k = (0.5, 0, 0). The least direct gap lies at Γ. Here k is in the reciprocal axes of the conventional cell."]}, "run_times": {"relaxation_and_ground_state": ["The learned potential PET-MAD, first guess at the structure, which DFT may not use (60 atoms): 20 s on 4 vCPUs (Intel Xeon).", "r²SCAN+rVV10 single point, 2 runs (60 atoms, 16 k-points, spin-polarised): 12 to 25 s each on 16 vCPUs.", "r²SCAN+rVV10 relaxation, 3 runs (60 atoms): from 17 s (60 k-points, 2 steps) to 29 s (16 k-points, 12 steps) on 16 vCPUs (AMD EPYC), summing to 64 s.", "r²SCAN+rVV10 single point with band energies, 2 runs (60 atoms, 16 k-points): 13 s (bands at 30 k-points) and 26 s (bands at 69 k-points) on 16 vCPUs (AMD EPYC).", "Together these used 39 vCPU-minutes."]}}